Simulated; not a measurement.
{"formula": "YFe2Al2B", "space_group": "P4/mmm", "property": "magnetocrystalline anisotropy and orbital moments", "method": {"name": "r²SCAN with spin–orbit coupling, in the projected form, by second variation, summed by tetrahedra, without the spins' canting", "program": "dft", "known_error": "On 20 ferromagnetic metals in our tests, given their measured structures and orders, it had the measured easy direction for 16 and the anisotropy constant within a factor of two for 10, but another order can reverse its sign. r²SCAN has no unique form for spins that can tilt. On 60 random magnets with small cells, in the DFT code but with smearing, older PAW data and coarser k-meshes, the spin–orbit part in its multicollinear form, which we trust less, differed from the projected form's by a median of 21%, and had the other sign for 6."}, "notes": ["In the calculated order, spins are opposed in half of the Fe–Fe pairs at 2.83 Å and in all at 4.00 Å. The real crystal's pattern can be another.", "The anisotropy is for 0 K, and includes the dipolar energy. We haven't tested the orbital moments against measurements.", "The remaining notes are on the crystal's structure and ground state.", "r²SCAN puts the magnetic metals Cr, Fe and Co too low in energy beside many of their compounds, so one that has been made can seem unstable, most of all where that element is among its competing phases.", "r²SCAN can give a metal moments that are too large, or that the real one lacks, and can choose the wrong order."], "caution": "The crystal's structure or ground state is in some doubt; see the notes after the results.", "structure": {"cell": {"a": 4.001, "c": 5.499}, "sites": [["Y", "1a", 0, 0, 0], ["Fe", "2e", 0, 0.5, 0.5], ["Al", "2h", 0.5, 0.5, 0.2397], ["B", "1b", 0, 0, 0.5]], "relaxed_in": "r²SCAN", "starting_structure": "a calculated one, made by putting other elements into a structure from the Materials Project or the Crystallography Open Database and relaxing it with the learned potential PET-OMat"}, "values": {"anisotropy_constant_MJ_per_m3": 0.052, "anisotropy_energy_meV_per_magnetic_atom": 0.014, "easy_axis": "c", "hard_axis": "[110]", "direction_is_clear_of_the_k_point_error": false, "orbital_moments_μB": {"spins along c": {"Fe": 0.035}, "spins along [1 −1 0]": {"Fe": 0.052}}}, "ground_state": {"method": "r²SCAN", "program": "dft", "energy_above_hull_meV_per_atom": 79, "magnetic_order": "antiferromagnetic"}, "notes_on_the_results": {"notes": ["Spin–orbit coupling is added to the collinear state by second variation. In r²SCAN the spin moments within atomic spheres are Fe ±1.81 μB.", "The easiest direction comes out as c. Spins along [1 −1 0] cost 0.0144 meV per magnetic atom more, and along [110], the hardest, 0.1288. The barrier between the first two is K = 0.052 MJ/m³, to within about 0.029 from the k-points and how they are summed. K is too near its error, so which direction is easier isn't settled. The order has less symmetry than the crystal, and these directions are for one of its domains.", "In meV per magnetic atom, the energy along [1 −1 0] less that along c is made of +0.0256 from spin–orbit coupling in second variation with smearing, +0.0051 from removing the smearing and −0.0163 from the dipolar fields between the atoms (without a sample's shape). Half the change in each element's spin–orbit energy is Y +0.0117, Fe +0.0152, Al −0.0009, B +0.0000. That splits what two elements cause together equally between them, and would add up to the first part if second order were exact.", "Orbital moments are means over a site's atoms, projected on orthogonalised (Löwdin) atomic orbitals, in second variation, and positive where parallel to the atom's spin.", "The dipolar part is summed over the spin density of the run without spin–orbit coupling. It leaves out each atom's field on itself, taking an atom to be all the points that lie nearest to it. With touching spheres as the atoms, it would be −0.0125 meV per magnetic atom, in place of −0.0163.", "In its projected form, r²SCAN sees the spin density only along the direction that is being tested, so a tilt of the spins away from that direction has no exchange field. Symmetry lets the spins cant when they lie along some of these directions. The projected form leaves out the energy of that canting, which can exceed the whole anisotropy, and reverse its sign.", "The finest k-mesh has 2,000 points. The directions' energies are summed on it by tetrahedra, which have no smearing but converge more slowly with the k-mesh. The density, the spin and orbital moments and the elements' shares have a Gaussian smearing of 0.1 eV. The PAW data and the cutoff, of 561 eV, are the defaults of the DFT code.", "The remaining notes are on the crystal's structure and ground state.", "In its magnetic order, a distortion strains the crystal by up to 1.0%, which is averaged out in the structure that is given."]}, "run_times": {"this_property": ["r²SCAN single point (12 atoms, 250 k-points, spin-polarised): 29 s on 4 vCPUs (Intel Xeon).", "NumPy and SciPy, dipolar sum over the spin density: 6 s on 4 vCPUs (Intel Xeon).", "r²SCAN single point with force-theorem magnetic anisotropy, continued from the converged state (12 atoms, 250 k-points, 2,000-point k-mesh for the non-self-consistent bands, spin-polarised): 3.9 min on 4 vCPUs (Intel Xeon).", "Together these used 18 vCPU-minutes."]}}